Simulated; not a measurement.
{"material": "amorphous SiO₂/largely crystalline HfO₂ with an oxide layer of 50% Tc and 50% Y, at 3.6×10¹⁴ cations/cm²", "family": "thinner and thicker dipole layers between amorphous silica and largely crystalline hafnia", "design": {"dopant": "Tc", "codopant": "Y", "share": 50, "cations": 4}, "added_cations_1e14_per_cm2": {"Tc": 1.81, "Y": 1.81}, "method": "Learned potentials made this structure. NEP89 quenched the two films, and PET-MAD relaxed them, and then, with every mass set to 25 u, melted the middle of the stack at 5000 K, held it at 3200 K for 4.5 ps, cooled it to 1400 K in 9 ps and then to 100 K, and relaxed it. r²SCAN at 500 eV (PAW, Γ point, dipole correction) then relaxed it for up to 12 steps, towards 0.12 eV/Å. Atoms tagged 0 stayed where the potentials put them, and those tagged 2 moved as one body. The undoped stacks' and crystalline oxides' values were calculated beforehand in the DFT code, with the same PAW files. A threshold shift is the vacuum step of a blank, which is the same stack with a layer of HfO₂, less this stack's. In trials with Tc alone, at eight cations a cell, no chain of bonds joined the silica to the hafnia in 8 of 11 cells. The shift of such a cell is that of two separate faces with the oxide between them, and not of a bonded gate stack. The blank's layer has as many cations as this one. What HSE06 adds to the blank is taken from a blank with eight. No cell was tested for whether bonds still join the silica to the hafnia.", "check_against_measurements": "At this dose the method failed its check. With La, Al and Y, mean shifts from the blank were 0.165 V off, where predicting no shift gives 0.166, though the three came out in the measured order. From the stack with no layer, which wasn't the check's zero, they were 0.05 V off. The measured values were interpolated or scaled from other doses, and the other elements and quantities are unchecked at this one. No measured shift was compared for Tc. Measured with Y alone, in other stacks: −0.14 V for 0.1 nm of its oxide, and −0.22 V for 0.7 nm (Zheng et al., IEEE Transactions on Electron Devices, 2022).", "limits": "There is no silicon channel, gate metal or fixed charge, and the layer was put at the interface by hand. The potentials have no explicit long-range electrostatics. PET-MAD's energies favour large dipoles more than r²SCAN's do, so it probably exaggerates differences between layers. The slab's free faces can set its gap. The melt's height is fixed by an assumed volume for each oxide, which the added thickness mostly repeats.", "note": "This is one small glass. Its step scatters from glass to glass by 0.6 to 1.2 V, depending on the layer, so only the mean of many is a prediction. A state's shares are as the DFT code divides it among the atoms, and another division would give other shares.", "zero_of_the_shifts": "The blank only adds HfO₂ to HfO₂, which should shift nothing, yet its vacuum step lies 0.21 ± 0.05 V from that of the stack with no layer, for an unknown cause. So the zero of these shifts is unsure by about that much, and those from the blank were mostly more negative than the measured ones.", "threshold_shift_of_all_cells_V": {"mean": -0.266, "standard_error": 0.083, "cells": 114, "mean_from_the_stack_with_no_layer": -0.044}, "r2SCAN": {"vacuum_step_hafnia_less_silica_eV": -1.077, "slab_gap_eV": 0.839, "highest_filled_state_shares": {"O": 0.95, "Si": 0.0, "Hf": 0.05, "Y": 0.0, "Tc": 0.0}, "lowest_empty_state_shares": {"O": 0.5, "Si": 0.01, "Hf": 0.01, "Y": 0.0, "Tc": 0.48}, "threshold_shift_V": 0.316, "largest_force_left_eV_per_angstrom": 0.1, "dopants": {"Tc": {"effective_coordination_number": 4.04, "oxygen_bond_angstrom": 1.752, "share_of_its_oxygens_on_Si": 0.11, "share_of_its_oxygens_on_Hf": 0.44}, "Y": {"effective_coordination_number": 5.07, "oxygen_bond_angstrom": 2.228, "share_of_its_oxygens_on_Si": 0.09, "share_of_its_oxygens_on_Hf": 0.91}}, "Si_O_Si_bridges": 44, "oxygens_on_one_Si": 8, "O_O_bonds": 0}, "structure_from_the_learned_potentials": {"cell_angstrom": [10.5, 10.5, 29.0], "elements": "O Si O O O Si Si Si Si O O Si O O Si O O Si O O O Si O O O O O Si Si Si O O O O O Si O Si O Si O O O Si Si O O O Si Si O O Si O Si O O O O O O Si O O Si O O O O O O Si Hf O O Hf O Hf O Hf O O Hf O Hf O O O O O Hf Hf Hf O O Hf O O O Hf O Hf O Hf O O O O Hf Hf Hf Hf O Hf O O O Hf O O O O O Hf O Hf O O O O Hf O O O O Hf O O O O O Hf O O Y O Y O O O O O Tc O O O Tc O", "tags": "00010110100001111010110111100011010001011100000110011110100001100101011122221121112222111111222122112222111122111222211221212211111221112122221111111111111111", "positions_angstrom": [[9.705, 2.914, 5.441], [5.353, 4.503, 6.852], [2.316, 9.972, 5.966], [6.251, 3.413, 10.686], [0.91, 6.389, 7.781], [9.202, 5.994, 12.219], [6.72, 9.55, 11.116], [0.956, 6.766, 6.182], [1.512, 7.011, 11.834], [6.154, 0.969, 8.047], [7.594, 1.298, 5.879], [10.492, 2.656, 8.591], [0.578, 3.699, 7.496], [7.591, 8.497, 10.304], [4.982, 2.502, 11.236], [1.502, 7.22, 10.211], [1.868, 10.197, 10.602], [9.18, 1.547, 6.217], [5.591, 10.058, 10.093], [6.654, 5.392, 6.472], [1.374, 3.282, 11.644], [1.589, 9.835, 12.161], [1.204, 1.643, 8.969], [10.498, 9.971, 12.483], [8.099, 6.213, 13.34], [2.245, 0.124, 16.17], [9.592, 4.428, 12.292], [7.882, 5.614, 7.478], [3.874, 9.891, 6.502], [2.011, 6.292, 8.967], [0.046, 6.874, 12.474], [6.32, 6.134, 10.138], [5.508, 2.968, 6.335], [2.4, 5.702, 12.159], [10.183, 0.298, 5.868], [0.75, 9.684, 6.431], [4.953, 0.424, 5.799], [7.675, 7.0, 9.787], [9.308, 1.839, 7.816], [2.518, 4.357, 11.248], [9.865, 0.113, 10.053], [3.897, 3.64, 11.639], [0.666, 5.363, 5.359], [6.073, 1.426, 6.482], [3.725, 6.947, 6.664], [9.153, 5.271, 6.633], [5.13, 4.514, 8.473], [2.309, 4.84, 9.686], [10.265, 3.244, 11.487], [10.303, 4.247, 6.174], [4.221, 5.457, 6.207], [9.918, 3.354, 9.91], [0.852, 0.114, 9.387], [7.856, 0.084, 11.733], [6.31, 4.594, 9.585], [3.804, 10.355, 8.066], [9.698, 1.869, 12.09], [2.442, 7.147, 5.728], [4.506, 8.368, 6.427], [0.769, 9.697, 8.064], [0.193, 8.203, 5.965], [7.426, 9.04, 16.233], [5.989, 9.057, 12.46], [7.91, 7.113, 8.128], [4.909, 0.551, 9.016], [2.144, 8.362, 12.489], [7.689, 4.542, 8.699], [4.346, 1.768, 9.912], [3.37, 6.848, 8.261], [2.429, 0.369, 13.155], [8.846, 6.302, 10.653], [9.437, 0.362, 11.593], [0.871, 6.65, 23.202], [0.862, 2.648, 21.634], [0.87, 5.174, 21.819], [4.369, 1.396, 23.215], [0.913, 8.996, 17.948], [2.7, 10.07, 18.402], [2.62, 5.5, 23.635], [7.795, 2.351, 19.556], [5.342, 1.469, 12.431], [9.506, 1.418, 19.346], [6.118, 4.06, 22.108], [6.121, 0.248, 23.641], [0.867, 1.393, 23.214], [7.867, 10.427, 21.82], [6.772, 5.331, 17.021], [6.6, 6.801, 19.302], [3.863, 0.858, 19.269], [4.024, 5.935, 19.039], [7.391, 6.272, 15.215], [4.478, 2.674, 19.422], [7.869, 6.649, 23.205], [4.365, 7.897, 21.627], [0.869, 10.428, 21.813], [0.607, 7.741, 19.474], [2.617, 2.69, 23.589], [7.864, 2.65, 21.629], [9.362, 5.364, 17.046], [7.833, 8.438, 19.458], [6.121, 7.94, 23.582], [7.868, 1.398, 23.213], [4.37, 10.425, 21.826], [2.619, 4.058, 22.113], [9.41, 3.982, 19.966], [3.097, 6.251, 16.324], [8.108, 3.368, 17.876], [4.208, 3.523, 17.607], [6.118, 9.311, 22.11], [9.618, 9.314, 22.099], [5.629, 10.417, 13.802], [4.653, 7.677, 19.47], [8.413, 7.992, 15.502], [4.369, 6.644, 23.21], [2.612, 7.942, 23.58], [9.611, 2.694, 23.591], [7.864, 7.899, 21.62], [2.685, 5.066, 17.839], [5.551, 6.519, 14.699], [9.62, 5.505, 23.633], [4.368, 5.173, 21.819], [2.619, 8.823, 19.987], [9.619, 7.945, 23.57], [4.392, 7.672, 15.827], [4.365, 2.646, 21.63], [2.617, 9.311, 22.105], [0.247, 4.334, 14.973], [9.184, 6.883, 19.15], [6.203, 8.079, 16.665], [1.356, 1.127, 18.533], [7.941, 5.325, 18.731], [9.62, 0.25, 23.63], [6.119, 5.498, 23.633], [3.984, 8.61, 17.751], [1.379, 6.118, 18.9], [0.686, 2.83, 19.368], [2.614, 0.248, 23.634], [6.071, 9.215, 20.022], [7.868, 5.177, 21.817], [0.871, 7.899, 21.616], [6.116, 2.691, 23.584], [9.617, 4.062, 22.114], [2.577, 3.588, 19.862], [8.1, 9.551, 17.652], [6.229, 3.223, 16.739], [8.102, 3.963, 15.277], [10.063, 0.189, 17.691], [4.487, 1.533, 15.043], [9.615, 9.242, 20.016], [0.898, 3.771, 17.622], [4.218, 9.372, 14.693], [6.308, 3.903, 19.969], [2.82, 1.026, 14.819], [1.985, 2.459, 14.844], [6.197, 1.784, 18.494], [7.001, 10.286, 15.251], [9.69, 3.844, 16.161], [9.833, 2.068, 16.307]]}, "structure_after_r2SCAN": {"cell_angstrom": [10.5, 10.5, 29.0], "elements": "O Si O O O Si Si Si Si O O Si O O Si O O Si O O O Si O O O O O Si Si Si O O O O O Si O Si O Si O O O Si Si O O O Si Si O O Si O Si O O O O O O Si O O Si O O O O O O Si Hf O O Hf O Hf O Hf O O Hf O Hf O O O O O Hf Hf Hf O O Hf O O O Hf O Hf O Hf O O O O Hf Hf Hf Hf O Hf O O O Hf O O O O O Hf O Hf O O O O Hf O O O O Hf O O O O O Hf O O Y O Y O O O O O Tc O O O Tc O", "tags": "00010110100001111010110111100011010001011100000110011110100001100101011122221121112222111111222122112222111122111222211221212211111221112122221111111111111111", "positions_angstrom": [[9.705, 2.914, 5.441], [5.353, 4.503, 6.852], [2.316, 9.972, 5.966], [6.189, 3.504, 10.692], [0.91, 6.389, 7.781], [9.15, 6.087, 12.166], [6.658, 9.614, 11.141], [0.956, 6.766, 6.182], [1.545, 7.062, 11.823], [6.154, 0.969, 8.047], [7.594, 1.298, 5.879], [10.492, 2.656, 8.591], [0.578, 3.699, 7.496], [7.504, 8.562, 10.302], [4.898, 2.6, 11.122], [1.519, 7.255, 10.199], [1.782, 10.175, 10.581], [9.18, 1.547, 6.217], [5.488, 10.076, 10.142], [6.654, 5.392, 6.472], [1.189, 3.593, 11.77], [1.434, 9.882, 12.134], [1.204, 1.643, 8.969], [10.335, 9.955, 12.411], [8.065, 6.567, 13.221], [1.945, 0.672, 16.007], [9.222, 4.465, 12.198], [7.882, 5.614, 7.478], [3.874, 9.891, 6.502], [2.011, 6.292, 8.967], [0.115, 6.72, 12.454], [6.346, 6.174, 10.134], [5.508, 2.968, 6.335], [2.564, 5.844, 12.117], [10.183, 0.298, 5.868], [0.75, 9.684, 6.431], [4.953, 0.424, 5.799], [7.67, 7.078, 9.772], [9.308, 1.839, 7.816], [2.447, 4.464, 11.269], [9.802, 0.186, 10.0], [3.756, 3.622, 11.606], [0.666, 5.363, 5.359], [6.073, 1.426, 6.482], [3.725, 6.947, 6.664], [9.153, 5.271, 6.633], [5.13, 4.514, 8.473], [2.256, 4.845, 9.685], [10.118, 3.355, 11.492], [10.303, 4.247, 6.174], [4.221, 5.457, 6.207], [9.904, 3.375, 9.89], [0.801, 0.126, 9.367], [7.764, 0.227, 11.63], [6.312, 4.648, 9.571], [3.804, 10.355, 8.066], [9.695, 1.915, 12.07], [2.442, 7.147, 5.728], [4.506, 8.368, 6.427], [0.769, 9.697, 8.064], [0.193, 8.203, 5.965], [7.016, 9.57, 16.163], [5.955, 9.195, 12.521], [7.91, 7.113, 8.128], [4.909, 0.551, 9.016], [2.039, 8.449, 12.527], [7.689, 4.542, 8.699], [4.327, 1.83, 9.808], [3.37, 6.848, 8.261], [2.143, 0.607, 13.006], [8.906, 6.459, 10.592], [9.351, 0.436, 11.533], [0.36, 7.416, 23.006], [0.351, 3.413, 21.438], [0.359, 5.939, 21.622], [3.857, 2.162, 23.018], [0.432, 9.693, 17.761], [2.224, 10.756, 18.209], [2.109, 6.265, 23.438], [7.299, 3.083, 19.392], [5.254, 1.602, 12.323], [9.029, 2.154, 19.287], [5.607, 4.825, 21.912], [5.609, 1.013, 23.444], [0.356, 2.158, 23.017], [7.355, 11.192, 21.623], [6.254, 5.961, 16.834], [6.118, 7.459, 19.152], [3.382, 1.563, 19.051], [3.574, 6.616, 18.831], [7.176, 6.687, 15.028], [3.991, 3.376, 19.223], [7.358, 7.414, 23.008], [3.854, 8.662, 21.43], [0.357, 11.194, 21.616], [0.12, 8.445, 19.281], [2.106, 3.455, 23.392], [7.353, 3.415, 21.432], [8.797, 6.052, 16.703], [7.326, 9.091, 19.306], [5.61, 8.705, 23.386], [7.357, 2.163, 23.016], [3.858, 11.19, 21.629], [2.107, 4.823, 21.916], [8.897, 4.731, 19.771], [2.693, 6.794, 16.106], [7.671, 4.035, 17.691], [3.717, 4.172, 17.399], [5.607, 10.076, 21.914], [9.106, 10.079, 21.902], [5.415, 10.663, 13.681], [4.161, 8.379, 19.286], [7.957, 8.469, 15.458], [3.858, 7.409, 23.013], [2.101, 8.708, 23.383], [9.1, 3.459, 23.394], [7.353, 8.664, 21.423], [2.226, 5.733, 17.69], [5.33, 7.153, 14.593], [9.108, 6.27, 23.436], [3.857, 5.938, 21.623], [2.121, 9.547, 19.805], [9.108, 8.71, 23.373], [4.054, 8.17, 15.725], [3.854, 3.411, 21.433], [2.106, 10.076, 21.908], [-0.203, 4.8, 14.792], [8.716, 7.579, 18.924], [5.702, 8.829, 16.696], [0.87, 1.851, 18.326], [7.478, 6.023, 18.497], [9.109, 1.015, 23.434], [5.608, 6.263, 23.436], [3.428, 9.227, 17.572], [0.921, 6.843, 18.687], [0.175, 3.517, 19.216], [2.103, 1.013, 23.437], [5.568, 9.916, 19.817], [7.357, 5.942, 21.62], [0.36, 8.664, 21.419], [5.604, 3.456, 23.387], [9.106, 4.827, 21.917], [2.071, 4.314, 19.63], [7.683, 10.16, 17.527], [5.773, 3.859, 16.543], [7.631, 4.442, 15.11], [9.542, 0.838, 17.68], [4.207, 1.947, 14.83], [9.119, 9.967, 19.808], [0.278, 4.473, 17.443], [3.844, 9.85, 14.557], [5.807, 4.607, 19.766], [2.58, 1.395, 14.598], [1.724, 2.811, 14.479], [5.724, 2.48, 18.32], [6.725, 10.806, 15.13], [9.256, 4.396, 16.027], [9.342, 2.633, 16.205]]}, "run_times": ["melt and quench of 2 cells with the learned potential PET-MAD, 64 runs (158 atoms): 2,080 to 5,128 s each on 4 vCPUs (AMD EPYC, Intel Xeon).", "r²SCAN relaxation, 128 runs (158 atoms): 125 to 677 s each on 16 vCPUs (AMD EPYC, Intel Xeon).", "HSE06 single point, 3 runs (158 atoms): 720 to 1,061 s each on 16 vCPUs (AMD EPYC)."]}